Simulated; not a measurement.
{"formula": "NbVW2", "space_group": "Immm", "property": "optical response and colour of a metal", "method": {"name": "r²SCAN", "program": "dft", "known_error": "In our tests on 21 metals, its reflectance near 633 nm missed the measured one by 4 percentage points in the median, but by 19 to 28 in copper, TiN and AuAl₂, and in an earlier test by 38 in VN."}, "notes": ["The spectrum is that of independent particles, without local fields or spin–orbit coupling. The free electrons' damping isn't calculated, but taken as 0.1 eV. The transitions between bands are smeared by 0.1 eV, and their lifetimes, which would smooth peaks and dips, are left out.", "A reflectance is a flat surface's at normal incidence, and the colour is that of its mirror reflection in daylight. They and ε are means over polarisations. The film is free-standing and has that mean ε, and the sunlight is AM1.5G. The sphere is far smaller than the wavelength, and a value for a range is a mean over photon energy.", "The lowest plasmon is taken as the first energy at which ε₁ rises through zero with an ε₂ under 2, or under 5 if that zero is sharp. The strongest peak of energy loss can lie far higher. Over 8 eV ε₁ often grazes zero, so the plasmon can be many eV wide, and another zero could have counted. Its energy hasn't been tested against measurement."], "structure": {"cell": {"a": 3.145, "b": 4.497, "c": 8.877}, "sites": [["Nb", "2a", 0, 0, 0], ["V", "2c", 0.5, 0.5, 0], ["W", "4j", 0.5, 0, 0.2537]], "relaxed_in": "r²SCAN", "starting_structure": "a calculated one, made by putting other elements into a structure from the Materials Project or the Crystallography Open Database and relaxing it with the learned potential PET-OMat"}, "values": {"unscreened_plasma_energy_of_free_electrons_eV": 7.14, "least_unscreened_plasma_energy_over_polarisations_eV": 6.68, "polarisation_of_plasmon_and_onset": "along a", "lowest_plasmon_eV": 15.27, "interband_onset_eV": null, "reflectance_percent": {"450 nm": 55, "550 nm": 57, "633 nm": 60, "650 nm": 61}, "permittivity_at_633_nm": {"ε1": -4.1, "ε2": 25}, "interband_ε2": {"0.5 eV": 71, "0.75 eV": 35, "1 eV": 27, "1.25 eV": 27, "1.5 eV": 28, "2 eV": 24, "3 eV": 20, "5 eV": 21}, "plasmonic_quality_−ε1/ε2_at_633_nm": 0.16, "colour_CIELAB": {"L*": 80, "a*": 2, "b*": 2, "C*": 3}, "sunlight_absorbed_by_an_opaque_piece_percent": 34, "daylight_through_a_10_nm_film_percent": 19, "width_of_hyperbolic_range_eV": 0.0, "absorption_of_a_small_sphere_in_water_um2_per_um3": {"400 to 700 nm": 12, "700 to 1350 nm": 4.3}, "mean_interband_ε2_from_800_to_2500_nm": 33}, "ground_state": {"method": "r²SCAN", "program": "dft", "energy_above_hull_meV_per_atom": 45, "magnetic_order": "none"}, "notes_on_the_results": {"notes": ["The free electrons' plasma energy is 7.14 eV (7.4 along a, 7.3 along b and 6.7 along c). The plasmon is given for light polarised along a, where the crystal conducts best. That polarisation's ε₁ first rises through zero at 2.37 eV, but with an ε₂ of 22 that is too damped to count as a plasmon. The lowest zero that is sharp, or has little loss, is the plasmon at 15.27 eV.", "For light polarised along a, the ε₂ of the transitions between bands is already over 1 at 0.3 eV, the lowest energy that is looked at, so no onset is given. A clear window, in which it stays under 1 just above the plasmon, is looked for only where the plasmon lies under 5 eV.", "The absorption of a small sphere of it in water has no strong, clear peak between 0.5 and 5 eV, but rises to 25 μm² per μm³ by 5 eV. The sphere's plasmon needs ε₁ near −3.5 and a small ε₂.", "From 3.88 eV to 4.82 eV, ε₁ is negative for one polarisation and positive for another, and that is the widest of several such stretches. But to count as hyperbolic it has to be larger in size than ε₂ in both, and no such range is 0.05 eV wide. Within that stretch it comes nearest at 4.60 eV, where ε is 1.4 + 18i along a, −0.94 + 20i along b and −1.4 + 19i along c."]}, "run_times": {"this_property": ["r²SCAN single point with independent-particle optics (4 atoms, 960 k-points, 480-point k-mesh for the optics, 68 bands, k·p interpolation between the k-points): 55 s on 4 vCPUs (AMD EPYC)."]}}